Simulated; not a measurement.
{"formula": "BaMg2Hf2O7", "space_group": "I4/mmm", "property": "effective masses", "method": {"name": "r²SCAN without spin–orbit coupling or phonons, as the bare bands' conductivity masses, averaged over each edge's carriers at 300 K", "program": "The DFT code and BoltzTraP2 26.3.1", "known_error": "In our tests against HSE06 with spin–orbit coupling, r²SCAN's mean masses were 8% off for the electrons of 12 semiconductors and 13% off for the holes of nine, which were mostly too light."}, "notes": ["A carrier's mass is the harmonic mean over directions.", "The distance to the next band is the least at one k-point, among the states within 0.1 eV of the edge.", "Values are capped at 50 mₑ. A heavier mass is only rough, and the interpolation's noise can make it far too light.", "Coordinates of k are in the reciprocal axes of the conventional cell.", "The remaining notes are on the crystal's structure and ground state.", "The gap in r²SCAN is typically 20 to 30% too narrow, by our tests."], "values": {"electron_mass_mₑ": 0.57, "electron_masses_by_direction_mₑ": {"in the ab plane": 0.39, "along c": 6.3}, "electron_density_of_states_mass_mₑ": 0.97, "effective_density_of_conduction_states_at_300_K_per_cm3": 2.4e+19, "conduction_bottom_at": "Γ", "distance_to_the_next_conduction_band_eV": 0.01, "hole_mass_mₑ": 1.9, "hole_masses_by_direction_mₑ": {"in the ab plane": 1.2, "along c": "over 50"}, "hole_density_of_states_mass_mₑ": 4.2, "effective_density_of_valence_states_at_300_K_per_cm3": 2.2e+20, "valence_top_at": "zone-boundary point k = (0.5, 0.5, 0.5)", "distance_to_the_next_valence_band_eV": 0.0}, "structure": {"cell": {"a": 4.163, "c": 17.52}, "sites": [["Ba", "2a", 0, 0, 0], ["Mg", "4d", 0, 0.5, 0.25], ["Hf", "4e", 0, 0, 0.3823], ["O", "2b", 0, 0, 0.5], ["O", "4e", 0, 0, 0.2631], ["O", "8g", 0, 0.5, 0.1223]], "relaxed_in": "r²SCAN", "starting_structure": "a calculated one from the Alexandria database"}, "ground_state": {"method": "r²SCAN", "program": "dft", "energy_above_hull_meV_per_atom": 54, "magnetic_order": "none"}, "notes_on_the_results": {"notes": ["Holes, whose edge lies at the zone-boundary point k = (0.5, 0.5, 0.5): 1.24 mₑ in the ab plane and 4000 along c, with a harmonic mean of 1.86. Their density-of-states mass, with all bands and valleys, is 4.20 mₑ. At the edge's own wavevector, the next band lies 0.02 eV lower. Among the states within 0.1 eV of the edge, that vertical distance falls to zero."]}, "run_times": {"this_property": ["r²SCAN single point with band energies, 2 runs (12 atoms, 64 k-points): 6 s (bands at 1 k-point) and 12 s (bands at 48 k-points) on 4 vCPUs (AMD EPYC).", "r²SCAN single point with band energies, 5 runs (12 atoms, 64 k-points): from 9 s (bands at 147 k-points) to 16 s (bands at 320 k-points) on 16 vCPUs (AMD EPYC), summing to 71 s.", "BoltzTraP2, band interpolation and Boltzmann transport (12 atoms, 6 bands, 582 irreducible k-points): 19 s on 4 vCPUs (Intel Xeon).", "Together these used 21 vCPU-minutes."]}}